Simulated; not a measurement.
{"case": "P in place of Si at the interface of PtSi(110) on Si(111)", "method": "The results below are calculated by density functional theory, and not measured. Each follows the name of its functional. The learned potential PET-MAD relaxed 298 starting structures. From its lowest and displacements of the best, r²SCAN in our DFT code (PAW, 500 eV, Gaussian smearing of 0.1 eV) relaxed 34 to 0.02 eV/Å on a shifted 3×2 k-mesh, and gave the listed sites' values on 6×4. The slab has a dipole correction. Its two ends are held, at the distance that PET-MAD's relaxation or else the clean cell gave, unless r²SCAN's stress across it was over 0.3 GPa and so reset that. HSE06, also in our DFT code, ran on the whole cell at r²SCAN's structures. Its value is its difference from r²SCAN on 3×2, added to r²SCAN's. Taking that on 2×1 instead moves the energies and shifts that are given by up to 0.04 eV. For 3 of HSE06's sites our DFT code warned that a state with a gap or unpaired electrons might lie lower, which wasn't pursued. Band edges are the bulk crystal's in the same functional, placed in the cell by the potential at its atoms. For the lower density, only each region's lowest site, and any undistorted rival of a distorted one, were relaxed again by r²SCAN in a wider cell, with spin where they had it and values on 3×3. The meshes leave a change of under about 0.03 eV between the densities unresolved. A site has spin only where a moment is given. Nothing has spin–orbit coupling.", "check_against_measurements": "This method failed its check against measurements: r²SCAN missed 14 segregation and partition energies at silicides and germanides by 0.46 eV (root mean square), against 0.28 eV for guessing zero, though nearly all of those rest on one study each and about half weren't at equilibrium. Its shifts at the lowest site missed 22 measured changes in the effective barrier, mostly at unknown densities of dopant, by 0.26 eV, against 0.29 eV for guessing no change, and had the right sign for only 11 of the 15 that were 0.1 eV or more. No measurement tested the segregation energy from the semiconductor's interior, which site is lowest, the barriers themselves, or any value in HSE06 or at the lower density.", "numerical_checks": "In 24 cases at contacts, r²SCAN single points in VASP came within 0.08 eV of our DFT code's for one segregation energy each and any shift, and a finer k-mesh moved those by up to 0.04 eV. A longer search found no lower site for that energy but for a form of Se in Si that only a dense sheet can take. A slab thinner by a fifth moved four dopants' energies at one contact by up to 0.07 eV from the semiconductor's interior and 0.13 eV from the metal's.", "limits": "This is one ordered interface at 0 K, with one dopant atom in each cell. It has no steps, dislocations, vacancies, clusters or second phases, which can dominate a real sample, and nothing tests whether so much of the dopant would dissolve.", "interface": "Calculated figures here are r²SCAN's, unless another method is named. PtSi (MnP type, space group Pnma, with a = 5.61, b = 3.61 and c = 5.95 Å before straining) is laid with its (110) face on Si(111), and its [0 0 1] direction along the semiconductor's [1 0 −1]. The semiconductor has r²SCAN's own lattice, and the contact is strained to fit it, by −2.9% along that direction and −0.1% across it. That leaves it under a mean compression of 2.8 GPa, which a relaxed film lacks. That stress raises a dopant's energy inside the contact by about 0.09 eV for each 5 Å³ that it adds, and does the opposite for one that shrinks the crystal. This orientation was picked because it fits a small cell, and needn't be the one in which a real film grows. Inside the contact, atoms have relaxed 0.09 Å (root mean square) off the strained crystal's sites. The Si ends in a plane of 6 Si. The next plane has 6 Si, and the one over it 5 Pt. At the interface, 3 Si and 1 Pt lie off the contact's own sites, and are counted with it. The bonds from the semiconductor to the contact, up to 1.2 times the sum of the covalent radii, are 6 Si–Si of 2.29 to 2.46 Å. The contact lacks 1 Pt, whose site 3.7 Å over the boundary is empty. The slab has 29 Å of the semiconductor under 16 Å of the contact. The contact's far face is held on the strained crystal's sites, and is bare. Hydrogen closes every bond of the semiconductor's far face. The learned potential PET-MAD searched over where each crystal ends and how the two lie, with single atoms of Pt and Si added or removed, and r²SCAN relaxed 10 of its lowest structures. The lowest of those was taken. Short anneals with that potential then found no lower arrangement of the same atoms, and in r²SCAN another is only 0.17 eV higher. The search may have missed a lower structure, and kept only abrupt ones, so any mixing or further reaction of the two crystals is left out. The structure wasn't compared with a measured one.", "definitions": "The segregation energy is that of the cell with P on the lowest site found at the interface, less that with it on the lowest found in one side's interior, both in place of Si. It is negative where the dopant prefers the interface, which reaches from about 4.6 Å under the boundary to 3.6 Å over it. The boundary is the height at which Si, below, meets PtSi. The energies in sites count from that lowest site at the interface. Every cell is neutral and has one dopant, so in an interior too the dopants form a sheet. Its carriers can pass to the other side, 1 to 2 nm away, so that reference isn't a bulk crystal's at a set Fermi level. The shift is the doped cell's barrier for electrons less the clean cell's, from the electrostatic potential at the deep atoms of each side, so that it includes any band bending in the first 1 to 2 nm. The barrier for holes changes by as much the other way. A barrier lies between the Fermi level and a band edge of bulk Si, and is negative where the Fermi level is in that band. P was also tried in place of Pt or as an interstitial, with DFT only where the potential put that near the lowest. Sites that replace different atoms are compared at the chemical potentials that the crystals Si and PtSi set.", "warnings": ["Some of these results are doubtful; see the notes after them."], "dopant_density_in_1e14_per_cm2": 1.3, "segregation_energy_eV": {"from the interior of Si": {"r2SCAN": -0.53, "HSE06": -0.61}, "from the interior of PtSi": {"r2SCAN": -1.12, "HSE06": -1.23}}, "electron_barrier_shift_eV": {"r2SCAN": -0.36, "HSE06": -0.45}, "lowest_site_at_the_interface": {"relaxed_in": "r2SCAN", "place": "the first atomic layer of Si", "sort": "in place of Si", "height_over_the_boundary_A": -1.2, "neighbours": "4 Si at 2.30 to 2.35 Å", "replaces_atom": 122}, "partition_energy_eV": {"inside PtSi less inside Si": {"r2SCAN": 0.59, "HSE06": 0.62}}, "barriers_eV": {"r2SCAN": {"clean": {"for electrons": 0.39, "for holes": 0.38}, "doped": {"for electrons": 0.03, "for holes": 0.74}}, "HSE06": {"clean": {"for electrons": 0.56, "for holes": 0.59}, "doped": {"for electrons": 0.11, "for holes": 1.04}}}, "at_a_lower_density_in_r2SCAN": {"dopant_density_in_1e14_per_cm2": 0.65, "segregation_energy_eV": {"from the interior of Si": -0.54, "from the interior of PtSi": -1.21}, "electron_barrier_shift_eV": -0.21, "neighbours_at_the_interface": "4 Si at 2.30 to 2.35 Å"}, "over_all_sorts_of_site_in_r2SCAN": {"lowest_sort": {"at the interface": "as an interstitial", "inside Si": "in place of Si", "inside PtSi": "in place of Si"}, "segregation_energy_eV": {"from the interior of Si": -0.56, "from the interior of PtSi": -1.16}, "electron_barrier_shift_eV": -0.08}, "sites": [{"relaxed_in": "r2SCAN", "place": "the interior of Si", "sort": "in place of Si", "height_over_the_boundary_A": -13.7, "neighbours": "4 Si at 2.34 to 2.35 Å", "replaces_atom": 64, "counts_as_the_interface": false, "energy_eV": {"r2SCAN": 0.53, "HSE06": 0.61}, "raises_the_upper_ends_levels_against_the_lowers_by_eV": {"r2SCAN": 0.43}}, {"relaxed_in": "r2SCAN", "place": "the sixth atomic layer of Si", "sort": "in place of Si", "height_over_the_boundary_A": -8.2, "neighbours": "4 Si at 2.34 to 2.35 Å", "replaces_atom": 78, "counts_as_the_interface": false, "energy_eV": {"r2SCAN": 0.46}, "raises_the_upper_ends_levels_against_the_lowers_by_eV": {"r2SCAN": 0.39}}, {"relaxed_in": "r2SCAN", "place": "the third atomic layer of Si", "sort": "in place of Si", "height_over_the_boundary_A": -4.4, "neighbours": "4 Si at 2.32 to 2.34 Å", "replaces_atom": 81, "counts_as_the_interface": true, "energy_eV": {"r2SCAN": 0.28, "HSE06": 0.3}, "electron_barrier_shift_eV": {"r2SCAN": -0.39, "HSE06": -0.55}}, {"relaxed_in": "r2SCAN", "place": "the second atomic layer of Si", "sort": "in place of Si", "height_over_the_boundary_A": -2.1, "neighbours": "4 Si at 2.30 to 2.36 Å", "replaces_atom": 121, "counts_as_the_interface": true, "energy_eV": {"r2SCAN": 0.07}, "electron_barrier_shift_eV": {"r2SCAN": -0.37}}, {"relaxed_in": "r2SCAN", "place": "the first atomic layer of Si", "sort": "in place of Si", "height_over_the_boundary_A": -1.2, "neighbours": "4 Si at 2.30 to 2.35 Å", "replaces_atom": 122, "counts_as_the_interface": true, "energy_eV": {"r2SCAN": 0.0, "HSE06": 0.0}, "electron_barrier_shift_eV": {"r2SCAN": -0.36, "HSE06": -0.45}}, {"relaxed_in": "r2SCAN", "place": "the first atomic layer of Si", "sort": "in place of Si", "height_over_the_boundary_A": -1.2, "neighbours": "4 Si at 2.31 to 2.41 Å", "replaces_atom": 125, "counts_as_the_interface": true, "energy_eV": {"r2SCAN": 0.12}, "electron_barrier_shift_eV": {"r2SCAN": -0.29}}, {"relaxed_in": "r2SCAN", "place": "the first atomic layer of Si", "sort": "in place of Si", "height_over_the_boundary_A": -1.2, "neighbours": "4 Si at 2.32 to 2.38 Å", "replaces_atom": 128, "counts_as_the_interface": true, "energy_eV": {"r2SCAN": 0.06, "HSE06": 0.06}, "electron_barrier_shift_eV": {"r2SCAN": -0.36, "HSE06": -0.46}}, {"relaxed_in": "r2SCAN", "place": "the interface", "sort": "as an interstitial", "height_over_the_boundary_A": 0.6, "neighbours": "3 Si at 2.19 to 2.29 Å and 1 Pt at 2.40 Å", "largest_move_of_another_atom_A": 1.0, "counts_as_the_interface": true, "energy_eV": {"r2SCAN": -0.04, "HSE06": -0.11}, "electron_barrier_shift_eV": {"r2SCAN": -0.08, "HSE06": -0.08}}, {"relaxed_in": "r2SCAN", "place": "the interior of PtSi", "sort": "in place of Si", "height_over_the_boundary_A": 7.3, "neighbours": "5 Pt at 2.42 to 2.56 Å", "replaces_atom": 145, "counts_as_the_interface": false, "energy_eV": {"r2SCAN": 1.13}}, {"relaxed_in": "r2SCAN", "place": "the interior of PtSi", "sort": "in place of Si", "height_over_the_boundary_A": 7.4, "neighbours": "6 Pt at 2.41 to 2.81 Å", "replaces_atom": 160, "counts_as_the_interface": false, "energy_eV": {"r2SCAN": 1.12, "HSE06": 1.23}}], "change_in_an_electrons_potential_energy": {"about": "In r²SCAN, with the dopant on that lowest site: the median over the other atoms in slices of 4 Å, against the deep atoms of Si.", "height_over_the_boundary_A": [-30, -27, -23, -18, -14, -10, -6, -2, 2, 6, 10, 14, 16], "eV": [0.0, 0.0, 0.0, 0.0, -0.01, -0.02, -0.04, -0.03, 0.27, 0.35, 0.36, 0.36, 0.36]}, "structures": {"about": "Cartesian positions in Å, both relaxed in r²SCAN. The doped one has the lowest site at the interface, and began from PET-MAD's relaxed structure. Atoms count from 1.", "cell": [[0.0, 6.6678, 0.0], [-11.5489, 0.0, 0.0], [0.0, 0.0, 61.2814]], "boundary_z": 38.18, "held_atoms": [1, 2, 8, 9, 15, 16, 22, 23, 29, 30, 36, 37, 43, 44, 45, 46, 47, 48, 179, 180, 181, 182, 183, 184, 185, 203, 204, 205, 206, 207, 208, 209], "clean": ["Si -3.852 2.207 7.995", "Si -1.927 3.318 8.755", "Si -1.927 3.312 11.110", "Si -0.002 4.423 11.896", "Si -0.003 4.419 14.253", "Si -9.627 5.529 15.039", "Si -9.627 5.525 17.397", "Si -5.777 5.540 7.995", "Si -3.852 6.652 8.755", "Si -3.852 6.646 11.109", "Si -1.927 1.089 11.896", "Si -1.927 1.085 14.253", "Si -0.003 2.195 15.039", "Si -0.003 2.191 17.397", "Si -0.002 2.207 7.995", "Si -9.627 3.318 8.755", "Si -9.627 3.312 11.110", "Si -7.702 4.423 11.896", "Si -7.702 4.419 14.253", "Si -5.777 5.529 15.039", "Si -5.777 5.525 17.396", "Si -1.927 5.540 7.995", "Si -0.002 6.652 8.755", "Si -0.002 6.646 11.110", "Si -9.627 1.089 11.896", "Si -9.627 1.085 14.253", "Si -7.702 2.195 15.039", "Si -7.702 2.191 17.397", "Si -7.702 2.207 7.995", "Si -5.777 3.318 8.755", "Si -5.777 3.312 11.109", "Si -3.852 4.423 11.896", "Si -3.852 4.419 14.253", "Si -1.927 5.529 15.039", "Si -1.928 5.524 17.397", "Si -9.627 5.540 7.995", "Si -7.702 6.652 8.755", "Si -7.702 6.646 11.109", "Si -5.777 1.089 11.896", "Si -5.777 1.085 14.253", "Si -3.852 2.195 15.040", "Si -3.852 2.191 17.397", "H -3.852 2.207 6.500", "H -5.777 5.540 6.500", "H -0.002 2.207 6.500", "H -1.927 5.540 6.500", "H -7.702 2.207 6.500", "H -9.627 5.540 6.500", "Si -7.702 6.635 18.183", "Si -7.702 6.631 20.540", "Si -5.777 1.074 21.326", "Si -5.777 1.070 23.684", "Si -3.851 2.179 24.472", "Si -3.851 2.175 26.831", "Si -1.925 3.284 27.621", "Si -1.924 3.279 29.981", "Si 0.004 4.394 30.771", "Si -11.539 4.393 33.133", "Si -9.615 5.519 33.952", "Si -9.627 3.301 18.183", "Si -9.627 3.297 20.540", "Si -7.703 4.408 21.327", "Si -7.704 4.404 23.685", "Si -5.777 5.514 24.467", "Si -5.777 5.509 26.823", "Si -3.851 6.616 27.610", "Si -3.850 6.608 29.966", "Si -1.942 1.057 30.776", "Si -1.953 1.049 33.141", "Si 0.000 2.147 33.860", "Si -3.852 6.635 18.182", "Si -3.853 6.630 20.540", "Si -1.928 1.072 21.326", "Si -1.929 1.067 23.684", "Si -0.005 2.177 24.469", "Si -0.006 2.171 26.826", "Si -9.632 3.282 27.608", "Si -9.634 3.276 29.962", "Si -7.717 4.388 30.742", "Si -7.726 4.386 33.095", "Si -5.800 5.490 33.830", "Si -5.777 3.302 18.183", "Si -5.777 3.298 20.541", "Si -3.852 4.407 21.327", "Si -3.851 4.403 23.685", "Si -1.926 5.512 24.473", "Si -1.924 5.507 26.831", "Si -0.005 6.621 27.628", "Si -0.005 6.619 29.991", "Si -9.616 1.056 30.761", "Si -9.601 1.056 33.121", "Si -7.660 2.169 33.891", "Si -0.003 6.635 18.183", "Si -0.003 6.630 20.540", "Si -9.628 1.073 21.326", "Si -9.628 1.068 23.683", "Si -7.704 2.179 24.467", "Si -7.705 2.174 26.823", "Si -5.781 3.285 27.606", "Si -5.785 3.281 29.960", "Si -3.858 4.380 30.748", "Si -3.864 4.368 33.101", "Si -1.943 5.473 33.883", "Si -1.927 3.301 18.183", "Si -1.927 3.296 20.541", "Si -0.003 4.407 21.327", "Si -0.002 4.402 23.685", "Si -9.629 5.514 24.474", "Si -9.629 5.510 26.834", "Si -7.700 6.620 27.612", "Si -7.696 6.616 29.969", "Si -5.766 1.061 30.747", "Si -5.752 1.060 33.101", "Si -3.867 2.178 33.982", "Si -9.608 5.521 36.344", "Si -7.639 -0.007 37.115", "Si -6.951 -0.052 39.418", "Si -0.013 2.095 36.195", "Si -9.594 3.217 36.851", "Si -9.608 3.187 39.135", "Si -5.817 5.487 36.163", "Si -3.903 6.565 36.942", "Si -4.335 6.084 39.184", "Si -7.605 2.176 36.253", "Si -5.792 3.370 37.217", "Si -5.982 4.201 39.527", "Si -1.959 5.430 36.228", "Si -0.075 6.554 37.040", "Si -0.489 6.509 39.362", "Si -3.883 2.185 36.387", "Si -1.878 3.214 37.075", "Si -1.465 3.092 39.383", "Pt -2.300 5.265 40.411", "Pt -11.103 1.701 40.481", "Pt -11.180 4.496 40.274", "Pt -1.723 0.755 42.190", "Si -10.027 6.392 41.382", "Si -0.925 4.777 42.452", "Si -3.075 2.366 40.935", "Pt -2.536 3.163 43.430", "Pt -11.073 6.275 43.600", "Pt -10.482 2.125 44.845", "Pt -1.793 5.397 45.136", "Si -9.821 4.526 44.544", "Si -1.192 2.918 45.481", "Si -3.062 0.546 44.104", "Si -0.095 2.467 42.759", "Pt -8.281 4.800 40.372", "Pt -5.227 1.336 40.470", "Pt -4.718 3.984 41.656", "Pt -7.609 0.552 41.910", "Si -3.901 6.458 41.647", "Si -6.941 4.788 42.402", "Si -8.968 2.427 41.285", "Pt -8.206 3.086 43.467", "Pt -5.358 6.225 43.523", "Pt -4.724 2.067 44.913", "Pt -7.555 5.384 45.150", "Si -4.067 4.538 44.557", "Si -6.956 2.919 45.561", "Si -8.841 0.473 44.016", "Si -5.951 2.148 42.805", "Pt -2.478 1.158 46.547", "Pt -11.125 4.328 46.629", "Pt -10.481 0.140 48.031", "Pt -1.800 3.454 48.199", "Si -9.838 2.607 47.628", "Si -1.174 0.973 48.625", "Si -3.079 5.241 47.151", "Si -0.178 0.328 45.985", "Pt -2.472 5.855 49.625", "Pt -11.104 2.452 49.676", "Pt -10.495 4.821 51.179", "Pt -1.780 1.503 51.172", "Si -9.821 0.681 50.695", "Si -1.231 5.729 51.818", "Si -3.085 3.313 50.243", "Si -0.193 5.005 49.117", "Pt -2.461 3.920 52.719", "Pt -11.122 0.528 52.673", "Pt -10.461 2.881 54.221", "Pt -1.799 6.273 54.267", "Si -9.849 5.413 53.706", "Si -1.187 3.741 54.781", "Si -3.072 1.388 53.234", "Si -0.204 3.002 52.306", "Pt -8.269 1.156 46.547", "Pt -5.337 4.373 46.639", "Pt -4.711 0.131 48.035", "Pt -7.574 3.476 48.182", "Si -4.054 2.616 47.614", "Si -6.973 0.978 48.618", "Si -8.885 5.240 47.133", "Si -5.983 0.302 45.994", "Pt -8.251 5.853 49.632", "Pt -5.331 2.438 49.654", "Pt -4.718 4.812 51.173", "Pt -7.555 1.508 51.166", "Si -4.046 0.677 50.688", "Si -7.005 5.729 51.817", "Si -8.861 3.320 50.239", "Si -5.976 5.006 49.134", "Pt -8.235 3.920 52.719", "Pt -5.348 0.528 52.673", "Pt -4.686 2.881 54.221", "Pt -7.574 6.273 54.267", "Si -4.074 5.413 53.706", "Si -6.962 3.741 54.781", "Si -8.847 1.388 53.234", "Si -5.978 3.001 52.304"], "doped": ["Si -3.852 2.207 8.000", "Si -1.927 3.318 8.760", "Si -1.930 3.313 11.114", "Si -0.005 4.423 11.901", "Si -0.008 4.419 14.257", "Si -9.632 5.530 15.043", "Si -9.634 5.525 17.400", "Si -5.777 5.540 8.000", "Si -3.852 6.652 8.760", "Si -3.855 6.647 11.114", "Si -1.930 1.089 11.901", "Si -1.933 1.085 14.257", "Si -0.008 2.196 15.043", "Si -0.010 2.191 17.400", "Si -0.002 2.207 8.000", "Si -9.626 3.318 8.760", "Si -9.629 3.313 11.114", "Si -7.705 4.423 11.901", "Si -7.707 4.419 14.257", "Si -5.782 5.529 15.043", "Si -5.785 5.525 17.400", "Si -1.927 5.540 8.000", "Si -0.002 6.652 8.760", "Si -0.005 6.647 11.114", "Si -9.630 1.089 11.901", "Si -9.632 1.085 14.257", "Si -7.707 2.196 15.043", "Si -7.709 2.192 17.400", "Si -7.702 2.207 8.000", "Si -5.777 3.318 8.760", "Si -5.780 3.313 11.114", "Si -3.855 4.423 11.901", "Si -3.857 4.419 14.257", "Si -1.933 5.529 15.043", "Si -1.935 5.525 17.400", "Si -9.626 5.540 8.000", "Si -7.702 6.652 8.760", "Si -7.705 6.647 11.114", "Si -5.780 1.089 11.901", "Si -5.782 1.085 14.257", "Si -3.858 2.196 15.043", "Si -3.860 2.191 17.400", "H -3.852 2.207 6.505", "H -5.777 5.540 6.505", "H -0.002 2.207 6.505", "H -1.927 5.540 6.505", "H -7.701 2.207 6.505", "H -9.626 5.540 6.505", "Si -7.710 6.636 18.186", "Si -7.712 6.632 20.543", "Si -5.788 1.075 21.329", "Si -5.790 1.072 23.686", "Si -3.865 2.180 24.474", "Si -3.867 2.176 26.832", "Si -1.940 3.285 27.620", "Si -1.941 3.279 29.980", "Si -0.021 4.400 30.778", "Si -11.565 4.397 33.143", "Si -9.640 5.526 33.952", "Si -9.635 3.302 18.185", "Si -9.637 3.297 20.542", "Si -7.713 4.409 21.329", "Si -7.717 4.405 23.686", "Si -5.790 5.515 24.467", "Si -5.793 5.511 26.822", "Si -3.866 6.616 27.608", "Si -3.868 6.606 29.963", "Si -1.960 1.056 30.769", "Si -1.969 1.049 33.131", "Si -0.024 2.150 33.861", "Si -3.860 6.636 18.186", "Si -3.863 6.631 20.543", "Si -1.938 1.074 21.329", "Si -1.941 1.069 23.686", "Si -0.017 2.179 24.471", "Si -0.020 2.174 26.829", "Si -9.648 3.287 27.615", "Si -9.653 3.284 29.972", "Si -7.731 4.396 30.749", "Si -7.744 4.395 33.104", "Si -5.807 5.500 33.830", "Si -5.785 3.302 18.186", "Si -5.787 3.299 20.543", "Si -3.862 4.408 21.329", "Si -3.864 4.404 23.686", "Si -1.939 5.513 24.472", "Si -1.939 5.508 26.830", "Si -0.020 6.622 27.626", "Si -0.023 6.621 29.988", "Si -9.636 1.061 30.760", "Si -9.625 1.061 33.116", "Si -7.683 2.174 33.884", "Si -0.011 6.635 18.186", "Si -0.013 6.631 20.543", "Si -9.638 1.074 21.328", "Si -9.641 1.069 23.685", "Si -7.718 2.181 24.469", "Si -7.722 2.177 26.825", "Si -5.797 3.288 27.605", "Si -5.805 3.284 29.958", "Si -3.877 4.377 30.745", "Si -3.886 4.362 33.100", "Si -1.980 5.479 33.887", "Si -1.935 3.302 18.186", "Si -1.937 3.297 20.543", "Si -0.013 4.407 21.329", "Si -0.015 4.403 23.686", "Si -9.642 5.515 24.474", "Si -9.645 5.512 26.833", "Si -7.716 6.622 27.610", "Si -7.717 6.619 29.966", "Si -5.784 1.062 30.737", "Si -5.779 1.064 33.088", "Si -3.887 2.162 33.969", "Si -9.640 5.521 36.334", "Si -7.660 0.004 37.123", "Si -6.967 -0.039 39.408", "Si -0.042 2.105 36.191", "Si -9.620 3.219 36.857", "Si -9.624 3.180 39.138", "Si -5.826 5.475 36.166", "P -3.942 6.547 36.940", "Si -4.320 6.054 39.183", "Si -7.633 2.185 36.236", "Si -5.806 3.345 37.238", "Si -5.960 4.196 39.516", "Si -2.008 5.419 36.237", "Si -0.116 6.566 37.064", "Si -0.488 6.534 39.388", "Si -3.906 2.151 36.372", "Si -1.913 3.188 37.119", "Si -1.464 3.093 39.420", "Pt -2.308 5.294 40.374", "Pt -11.077 1.716 40.486", "Pt -11.175 4.513 40.279", "Pt -1.713 0.754 42.191", "Si -10.000 6.396 41.383", "Si -0.927 4.801 42.443", "Si -3.083 2.353 40.947", "Pt -2.527 3.173 43.419", "Pt -11.062 6.287 43.596", "Pt -10.483 2.141 44.837", "Pt -1.788 5.400 45.135", "Si -9.820 4.543 44.557", "Si -1.186 2.928 45.483", "Si -3.056 0.557 44.111", "Si -0.097 2.476 42.757", "Pt -8.243 4.761 40.329", "Pt -5.208 1.300 40.432", "Pt -4.712 3.993 41.636", "Pt -7.594 0.538 41.875", "Si -3.895 6.460 41.674", "Si -6.939 4.784 42.414", "Si -8.928 2.450 41.302", "Pt -8.204 3.100 43.499", "Pt -5.356 6.231 43.535", "Pt -4.722 2.085 44.898", "Pt -7.552 5.405 45.155", "Si -4.065 4.542 44.558", "Si -6.948 2.933 45.575", "Si -8.828 0.493 44.002", "Si -5.958 2.161 42.789", "Pt -2.476 1.170 46.541", "Pt -11.123 4.333 46.642", "Pt -10.481 0.151 48.022", "Pt -1.797 3.456 48.208", "Si -9.837 2.611 47.634", "Si -1.174 0.980 48.622", "Si -3.069 5.249 47.154", "Si -0.174 0.339 45.977", "Pt -2.470 5.858 49.623", "Pt -11.101 2.449 49.685", "Pt -10.493 4.824 51.178", "Pt -1.779 1.503 51.172", "Si -9.819 0.679 50.696", "Si -1.231 5.731 51.820", "Si -3.085 3.314 50.248", "Si -0.190 5.013 49.118", "Pt -2.461 3.920 52.719", "Pt -11.122 0.528 52.674", "Pt -10.461 2.881 54.221", "Pt -1.799 6.273 54.267", "Si -9.849 5.413 53.706", "Si -1.187 3.741 54.781", "Si -3.072 1.388 53.234", "Si -0.202 3.004 52.305", "Pt -8.264 1.169 46.546", "Pt -5.328 4.378 46.649", "Pt -4.706 0.139 48.034", "Pt -7.571 3.480 48.185", "Si -4.050 2.619 47.622", "Si -6.971 0.983 48.619", "Si -8.881 5.251 47.138", "Si -5.973 0.317 45.994", "Pt -8.251 5.858 49.626", "Pt -5.332 2.440 49.661", "Pt -4.718 4.813 51.172", "Pt -7.553 1.508 51.167", "Si -4.043 0.679 50.691", "Si -7.007 5.731 51.817", "Si -8.859 3.322 50.243", "Si -5.973 5.012 49.133", "Pt -8.235 3.920 52.719", "Pt -5.348 0.528 52.674", "Pt -4.686 2.881 54.221", "Pt -7.573 6.273 54.267", "Si -4.074 5.413 53.706", "Si -6.962 3.741 54.781", "Si -8.847 1.388 53.234", "Si -5.978 3.001 52.305"]}, "notes_on_the_results": {"warnings": ["In r²SCAN the Fermi level of the doped cell lies at or past a band edge of Si. Carriers then limit the shift, which depends on the method's gap and the slab's thickness."]}, "run_times": ["r²SCAN relaxation in our DFT code, 38 runs (210 to 211 atoms): 255 to 643 s each on 16 vCPUs (AMD EPYC, Intel Xeon).", "search of the dopant's sites with the learned potential PET-MAD (210 atoms): 712 s on 16 vCPUs (Intel Xeon).", "r²SCAN single point in our DFT code, 30 runs (2 to 211 atoms): 3 to 688 s each on 16 vCPUs (AMD EPYC).", "HSE06 single point in our DFT code, 7 runs (210 to 211 atoms): 348 to 455 s each on 32 vCPUs (AMD EPYC).", "HSE06 single point in our DFT code, 8 runs (2 to 211 atoms): 7 to 269 s each on 16 vCPUs (AMD EPYC).", "r²SCAN relaxation in our DFT code, 4 runs (420 atoms): 579 to 697 s each on 32 vCPUs (AMD EPYC).", "r²SCAN single point in our DFT code, 4 runs (420 atoms): 412 to 621 s each on 32 vCPUs (AMD EPYC).", "r²SCAN band edges of a bulk crystal in our DFT code, 2 runs (2 atoms): 5 s each on 16 vCPUs (AMD EPYC).", "HSE06 band edges of a bulk crystal in our DFT code (2 atoms): 7 s on 16 vCPUs (AMD EPYC)."]}